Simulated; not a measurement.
{"formula": "Hf2CoAl3", "space_group": "P6_3/mmc", "property": "optical response and colour of a metal", "method": {"name": "r²SCAN", "program": "dft", "known_error": "In our tests on 21 metals, its reflectance near 633 nm missed the measured one by 4 percentage points in the median, but by 19 to 28 in copper, TiN and AuAl₂, and in an earlier test by 38 in VN."}, "notes": ["The spectrum is that of independent particles, without local fields or spin–orbit coupling. The free electrons' damping isn't calculated, but taken as 0.1 eV. The transitions between bands are smeared by 0.1 eV, and their lifetimes, which would smooth peaks and dips, are left out.", "A reflectance is a flat surface's at normal incidence, and the colour is that of its mirror reflection in daylight. They and ε are means over polarisations. The film is free-standing and has that mean ε, and the sunlight is AM1.5G. The sphere is far smaller than the wavelength, and a value for a range is a mean over photon energy.", "These are the figures of the magnetic order that is given, and can change much with that order. The plasma energy and colour can be far off if the moments are false.", "The lowest plasmon is taken as the first energy at which ε₁ rises through zero with an ε₂ under 2, or under 5 if that zero is sharp. The strongest peak of energy loss can lie far higher. Over 8 eV ε₁ often grazes zero, so the plasmon can be many eV wide, and another zero could have counted. Its energy hasn't been tested against measurement.", "The remaining notes are on the crystal's structure and ground state.", "r²SCAN can give a metal moments that are too large, or that the real one lacks, and can choose the wrong order."], "structure": {"cell": {"a": 5.2, "c": 8.257}, "sites": [["Hf", "4f", "1/3", "2/3", 0.0607], ["Co", "2a", 0, 0, 0], ["Al", "6h", 0.8338, 0.6676, 0.25]], "relaxed_in": "r²SCAN", "starting_structure": "a calculated one from the Materials Project"}, "values": {"unscreened_plasma_energy_of_free_electrons_eV": 2.77, "least_unscreened_plasma_energy_over_polarisations_eV": 2.38, "polarisation_of_plasmon_and_onset": "along c", "lowest_plasmon_eV": 17.98, "interband_onset_eV": null, "reflectance_percent": {"450 nm": 50, "550 nm": 54, "633 nm": 51, "650 nm": 51}, "permittivity_at_633_nm": {"ε1": 6.4, "ε2": 22}, "interband_ε2": {"0.5 eV": 48, "0.75 eV": 51, "1 eV": 37, "1.25 eV": 28, "1.5 eV": 24, "2 eV": 22, "3 eV": 15, "5 eV": 9.0}, "colour_CIELAB": {"L*": 78, "a*": -1, "b*": 3, "C*": 3}, "sunlight_absorbed_by_an_opaque_piece_percent": 45, "daylight_through_a_10_nm_film_percent": 21, "width_of_hyperbolic_range_eV": 0.0, "absorption_of_a_small_sphere_in_water_um2_per_um3": {"400 to 700 nm": 13, "700 to 1350 nm": 5.1}, "mean_interband_ε2_from_800_to_2500_nm": 38}, "ground_state": {"method": "r²SCAN", "program": "dft", "energy_above_hull_meV_per_atom": 0, "magnetic_order": "ferromagnetic"}, "notes_on_the_results": {"notes": ["The free electrons' plasma energy is 2.77 eV (2.4 across c and 3.4 along c). The plasmon is given for light polarised along c, where the crystal conducts best. That polarisation's ε₁ first rises through zero at 0.49 eV, but with an ε₂ of 38 that is too damped to count as a plasmon. The lowest zero that is sharp, or has little loss, is the plasmon at 17.98 eV.", "Up to 8 eV, the mean ε₂ of the transitions between bands has local peaks of 56 at 0.6 eV and 10 at 6.1 eV. For light polarised along c, the ε₂ of the transitions between bands is already over 1 at 0.3 eV, the lowest energy that is looked at, so no onset is given. A clear window, in which it stays under 1 just above the plasmon, is looked for only where the plasmon lies under 5 eV.", "At 633 nm, depending on the polarisation, it reflects 50% across c and 54% along c, a contrast of 4 points.", "The absorption of a small sphere of it in water has no strong, clear peak between 0.5 and 5 eV, but rises to 54 μm² per μm³ by 5 eV. The sphere's plasmon needs ε₁ near −3.5 and a small ε₂.", "From 2.18 eV to 3.69 eV, ε₁ is negative for one polarisation and positive for another, and that is the widest of several such stretches. But to count as hyperbolic it has to be larger in size than ε₂ in both, and no such range is 0.05 eV wide. Within that stretch it comes nearest at 2.35 eV, where ε is 2.5 + 19i across c and −2.6 + 20i along c."]}, "run_times": {"this_property": ["r²SCAN single point with independent-particle optics (12 atoms, 600 k-points, 171 bands, k·p interpolation between the k-points, spin-polarised): 75 s on 16 vCPUs (AMD EPYC)."]}}